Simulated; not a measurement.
{"formula": "InSb2Te", "space_group": "P4/mmm", "property": "optical response and colour of a metal", "method": {"name": "r²SCAN+rVV10", "program": "dft", "known_error": "In our tests on 21 metals, its reflectance near 633 nm missed the measured one by 4 percentage points in the median, but by 19 to 28 in copper, TiN and AuAl₂, and in an earlier test by 38 in VN."}, "notes": ["The spectrum is that of independent particles, without local fields or spin–orbit coupling. The free electrons' damping isn't calculated, but taken as 0.1 eV. The transitions between bands are smeared by 0.1 eV, and their lifetimes, which would smooth peaks and dips, are left out.", "A reflectance is a flat surface's at normal incidence, and the colour is that of its mirror reflection in daylight. They and ε are means over polarisations. The film is free-standing and has that mean ε, and the sunlight is AM1.5G. The sphere is far smaller than the wavelength, and a value for a range is a mean over photon energy. The dip is the lowest clear local minimum from 390 to 750 nm, and its place is only rough.", "The lowest plasmon is taken as the first energy at which ε₁ rises through zero with an ε₂ under 2, or under 5 if that zero is sharp. The strongest peak of energy loss can lie far higher. Over 8 eV ε₁ often grazes zero, so the plasmon can be many eV wide, and another zero could have counted. Its energy hasn't been tested against measurement."], "structure": {"cell": {"a": 4.377, "c": 6.096}, "sites": [["In", "1a", 0, 0, 0], ["Sb", "1b", 0, 0, 0.5], ["Sb", "1d", 0.5, 0.5, 0.5], ["Te", "1c", 0.5, 0.5, 0]], "relaxed_in": "r²SCAN+rVV10", "starting_structure": "a calculated one from the Alexandria database"}, "values": {"unscreened_plasma_energy_of_free_electrons_eV": 8.01, "least_unscreened_plasma_energy_over_polarisations_eV": 7.76, "polarisation_of_plasmon_and_onset": "none, as they are those of the mean ε", "lowest_plasmon_eV": 14.71, "interband_onset_eV": null, "reflectance_percent": {"450 nm": 71, "550 nm": 67, "633 nm": 72, "650 nm": 71}, "permittivity_at_633_nm": {"ε1": -17, "ε2": 23}, "dip_in_reflectance": {"wavelength_nm": 530, "reflectance_percent": 66}, "interband_ε2": {"0.5 eV": 60, "0.75 eV": 19, "1 eV": 13, "1.25 eV": 16, "1.5 eV": 22, "2 eV": 21, "3 eV": 9.2, "5 eV": 3.6}, "plasmonic_quality_−ε1/ε2_at_633_nm": 0.73, "colour_CIELAB": {"L*": 87, "a*": 4, "b*": -2, "C*": 4}, "sunlight_absorbed_by_an_opaque_piece_percent": 24, "daylight_through_a_10_nm_film_percent": 20, "width_of_hyperbolic_range_eV": 0.0, "absorption_of_a_small_sphere_in_water_um2_per_um3": {"400 to 700 nm": 13, "700 to 1350 nm": 3.5}, "mean_interband_ε2_from_800_to_2500_nm": 22}, "ground_state": {"method": "r²SCAN+rVV10", "program": "dft", "energy_above_hull_meV_per_atom": 74, "magnetic_order": "none"}, "notes_on_the_results": {"notes": ["The free electrons' plasma energy is 8.01 eV (7.8 across c and 8.5 along c). With the transitions between bands, the lowest plasmon lies at 14.71 eV, where the mean ε₁ rises through zero and ε₂, with the free electrons' part, is 0.29. By axis, the lowest plasmons are: none under 8 eV across c and 5.98 eV along c.", "Up to 8 eV, the mean ε₂ of the transitions between bands has local peaks of 24 at 1.7 eV and 5.6 at 6.4 eV. It is already over 1 at 0.3 eV, the lowest energy that is looked at, so no onset is given. A clear window, in which it stays under 1 just above the plasmon, is looked for only where the plasmon lies under 5 eV.", "At 633 nm, depending on the polarisation, it reflects 71% across c and 74% along c, a contrast of 3 points.", "Between 0.5 and 5 eV, a small sphere of it in water absorbs with its most prominent peak at 4.80 eV, where its cross-section for each volume is 139 μm² per μm³ and ε is −2.5 + 2.8i for the polarisation that absorbs most. The sphere's plasmon needs ε₁ near −3.5 and a small ε₂.", "From 5.99 eV to 6.25 eV, ε₁ is negative for one polarisation and positive for another. But to count as hyperbolic it has to be larger in size than ε₂ in both, and no such range is 0.05 eV wide. Within that stretch it comes nearest at 6.12 eV, where ε is −1.6 + 4.8i across c and 0.93 + 4.3i along c."]}, "run_times": {"this_property": ["r²SCAN+rVV10 single point with independent-particle optics (4 atoms, 490 k-points, 33 empty bands): 8.4 min on 4 vCPUs (Intel Xeon 6975P-C)."]}}